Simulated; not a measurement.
{"formula": "Mn2Co2GeSi", "space_group": "Pmc2_1", "property": "Bader charges", "method": {"name": "r²SCAN, with Bader's analysis of the density", "program": "our DFT code", "known_error": "In our tests on over 100 crystals, our DFT code's and VASP's mean charges of an element differed by 0.01 e in the median, and by about 0.3 e at most, in perchlorates, where our DFT code's match a calculation with all the electrons."}, "notes": ["A Bader charge is not an oxidation state: in a salt it's usually smaller, and in an alloy it also counts how the atoms share the space.", "Our own script averages the atoms' charges, and gives any maximum of the density on a bond between two like atoms of a non-metal or metalloid to those atoms.", "Electrons between the atoms, as in an electride, count as an atom's unless the density has a maximum there.", "The remaining notes are on the crystal's structure and ground state.", "r²SCAN puts the magnetic metals Cr, Fe and Co too low in energy beside many of their compounds, so one that has been made can seem unstable, most of all where that element is among its competing phases.", "r²SCAN can give a metal moments that are too large, or that the real one lacks, and can choose the wrong order.", "r²SCAN's large moments on Mn made several metals' volumes over 5% too large in our tests."], "values": {"mean_charges_e": {"Mn": 0.74, "Co": -0.55, "Ge": -0.42, "Si": 0.04}, "mean_basin_volumes_Å3": {"Mn": 11.0, "Co": 12.6, "Ge": 15.0, "Si": 12.7}}, "structure": {"cell": {"a": 3.76, "b": 6.835, "c": 5.83}, "sites": [["Mn", "2a", 0, 0.0569, 0], ["Mn", "2b", 0.5, 0.4347, 0.0339], ["Co", "2a", 0, 0.3004, 0.3429], ["Co", "2b", 0.5, 0.1853, 0.6662], ["Ge", "2a", 0, 0.3684, 0.7394], ["Si", "2b", 0.5, 0.126, 0.2867]], "relaxed_in": "r²SCAN", "starting_structure": "a calculated one from the Materials Project"}, "ground_state": {"method": "r²SCAN", "program": "our DFT code", "energy_above_hull_meV_per_atom": 37, "magnetic_order": "ferromagnetic"}, "run_times": {"this_property": ["Our DFT code, r²SCAN single point with Bader charges (12 atoms, 588 k-points, spin-polarised): 87 s on 16 vCPUs (AMD EPYC)."]}}